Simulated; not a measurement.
{"formula": "Dy2Se3", "space_group": "Pnma", "property": "refractive index and optical absorption", "method": {"name": "r²SCAN by independent particles, moved to HSE06's gap, without excitons, local fields, phonons or spin–orbit coupling", "program": "our DFT code", "known_error": "We have no test with 4f electrons held in the core, and in our tests on 54 other crystals with direct gaps over 1.2 eV, it missed the refractive index measured below the gap by 3% on average."}, "notes": ["The 4f electrons of Dy are held in the core, so every transition from or to them is missing, and the real crystal can absorb light below these onsets.", "The onsets share the error of HSE06's gap. In our tests on six semiconductors with 4f electrons in the core, HSE06's gap was narrower than the measured one, mostly an edge of absorption, by 0.35 eV on average and by up to 0.6.", "The remaining notes are on the crystal's structure and ground state.", "A real form can lie above another if it is made at high pressure or temperature. DFT can also misrank two forms, as r²SCAN puts rutile above anatase, and hcp Co above bcc.", "Dy is calculated as trivalent, with its 4f electrons held in the core, so their moment and levels are left out. Its PAW file is pslibrary's, regenerated with an added f projector that was set by agreement with VASP."], "values": {"refractive_index_at_long_wavelengths": 2.87, "electronic_permittivity": 8.24, "refractive_index_at_589_nm": 3.26, "refractive_index_at_589_nm_by_polarisation": {"along a": 3.25, "along b": 3.19, "along c": 3.34}, "birefringence_at_long_wavelengths": 0.081, "birefringence_at_589_nm": 0.145, "abbe_number": null, "onset_of_direct_absorption_at_1_per_μm_eV": 1.68, "onset_above_band_gap_eV": 0.69, "onset_of_direct_absorption_at_10_per_μm_eV": 2.32, "direct_absorption_at_589_nm_per_μm": 5.8, "efficiency_of_an_ideal_solar_cell_0.5_μm_thick_by_direct_absorption_percent": 15.6}, "structure": {"cell": {"a": 11.095, "b": 4.008, "c": 10.974}, "sites": [["Dy", "4c", 0.0128, 0.25, 0.1871], ["Dy", "4c", 0.1931, 0.25, 0.5022], ["Se", "4c", 0.1186, 0.25, 0.944], ["Se", "4c", 0.2741, 0.25, 0.1947], ["Se", "4c", 0.4546, 0.25, 0.8738]], "relaxed_in": "r²SCAN", "starting_structure": "a calculated one from the Materials Project"}, "ground_state": {"method": "r²SCAN", "program": "our DFT code", "energy_above_hull_meV_per_atom": 25, "magnetic_order_without_4f_moments": "none"}, "notes_on_the_results": {"notes": ["Every transition is moved up by 0.32 eV, which makes the least direct gap 0.99 eV, as in HSE06. That is also its band gap.", "The transition across r²SCAN's least direct gap, at Γ, is forbidden or nearly so: its Kane energy 2|p|²/m is under 0.01 eV. The first transition at that point whose mean Kane energy is 1 eV or more lies 1.32 eV higher.", "Direct absorption that is under 1 per μm, but can still matter in a thick piece, begins at the least direct gap of 0.99 eV.", "The polarisations' onsets lie close together: their spread, from where one reaches 1 per μm to where all do, is 0.03 eV.", "Up to 8 eV, the mean ε₂, smoothed by 0.1 eV, has a peak of 12 at 5.5 eV.", "Light of 589 nm lies above the direct gap, so the index there is the real part of a complex one, which we haven't tested and which can change fast with the wavelength. The mean index doesn't rise from 656 nm to 486, where it is 3.26 and 3.23, so it has no Abbe number.", "Sunlight (AM1.5G) offers 49.0 mA/cm² above the band gap of 0.99 eV, of which a film 500 nm thick on a mirror, with no reflection at its front, absorbs 24.9. With only the radiative loss of a perfect absorber with that gap, a film's efficiency would be 15.6%.", "The remaining notes are on the crystal's structure and ground state.", "The crystal lies 25 meV per atom above another structure of this formula, one built by analogy with a form of Y₂Se₃, in space group Fddd.", "At its size, the gap in r²SCAN is typically 20 to 40% too narrow, by our tests, and can be under half the real one."]}, "run_times": {"this_property": ["Our DFT code, HSE06 single point (20 atoms, 32 k-points): 3.0 min on 32 vCPUs (AMD EPYC).", "Our DFT code, r²SCAN single point with independent-particle optics (20 atoms, 84 k-points, 42-point k-mesh for the optics, 270 bands, k·p interpolation between the k-points): 3.5 min on 4 vCPUs (AMD EPYC).", "Our DFT code, r²SCAN single point with independent-particle optics (20 atoms, 84 k-points, 1 k-point for the optics, 70 empty bands): 67 s on 4 vCPUs (AMD EPYC).", "Together these used 1.9 vCPU-hours."]}}